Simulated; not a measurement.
{"formula": "MgNbNi2", "space_group": "Fm-3m", "property": "plasma frequency and Fermi velocity", "method": {"name": "r²SCAN", "program": "The DFT code and BoltzTraP2 26.3.1", "known_error": "In our tests on 28 metals, its plasma frequencies missed the measured ones by 13% in the median and were mostly too high, most of all in the magnets Fe and FeSn, at 1.7 and 2.6 times the measured."}, "notes": ["BoltzTraP2 interpolated the bands from 120 irreducible k-points. The sums over the Fermi surface are at 300 K, without spin–orbit coupling. The plasma frequency is Drude's, unscreened. All electrons are taken to have one mean free path λ, which isn't calculated. Correlations that make electrons heavier are left out.", "These are the figures of the magnetic order that is given, and can change much with that order."], "caution": "The crystal's structure or ground state is in some doubt; see the notes after the results.", "values": {"plasma_frequency_eV": 4.21, "rms_fermi_velocity_1e5_m_per_s": 3.16, "resistivity_times_mean_free_path_1e-16_ohm_m2": 9.42, "spin_polarisation_of_current_percent": -2}, "structure": {"cell": {"a": 6.055}, "sites": [["Mg", "4a", 0, 0, 0], ["Nb", "4b", 0.5, 0.5, 0.5], ["Ni", "8c", 0.25, 0.25, 0.25]], "relaxed_in": "r²SCAN", "starting_structure": "a calculated one from the Alexandria database"}, "ground_state": {"method": "r²SCAN", "program": "dft", "energy_above_hull_meV_per_atom": 84, "magnetic_order": "ferromagnetic", "kind_of_order_is_decided_in_this_method": false}, "notes_on_the_results": {"notes": ["The mean plasma frequency is 2.95 eV for the majority spin and 3.00 eV for the minority spin, which add in squares. In these sums the two spins have 0.48 and 0.46 states per eV and atom, with root-mean-square velocities of 3.11 and 3.21 × 10⁵ m/s. With one relaxation time, the current's spin polarisation is 2%, in favour of the minority spin.", "The remaining notes are on the crystal's structure and ground state.", "The magnetic order is undecided, since the lowest states are too close to rank with confidence. DFT often gives a metal weak moments that the real one lacks, so this one's may not be real."]}, "run_times": {"this_property": ["r²SCAN single point with band energies, 3 runs (4 atoms, 16×16×16 k-mesh, spin-polarised): from 30 s (bands at 56 k-points) to 58 s (bands at 320 k-points) on 4 vCPUs (Intel Xeon), summing to 2.0 min.", "BoltzTraP2, band interpolation and Boltzmann transport, 2 runs (4 atoms, 8 bands): 10 s (56 irreducible k-points) and 10 s (120 irreducible k-points) on 4 vCPUs (AMD EPYC).", "Together these used 9.4 vCPU-minutes."]}}